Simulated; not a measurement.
{"formula": "NaTeF5", "space_group": "Pnma", "property": "infrared spectrum", "method": {"name": "r²SCAN, from the harmonic vibrations at Γ and the Born charges", "program": "dft", "known_error": "In our tests of r²SCAN on 200 measured infrared and Raman lines of 41 crystals, half of the frequencies were within 1.6% and nine in ten within 7%, soft ones worst, but no intensity was compared with a measurement."}, "notes": ["By symmetry, the optical modes are 12Ag + 9B1g + 12B2g + 9B3g, seen in Raman spectra alone; 11B1u + 8B2u + 11B3u, seen in infrared spectra alone; and 9Au, seen in neither.", "Only a few kinds of bond are examined in naming a mode's motion, so it may also stretch others.", "The lines are at their harmonic, transverse frequencies. Stability away from Γ wasn't calculated. Intensities are areas, averaged over directions and for a mole of the formula as it's written. A relative one has the largest as 100, and is null where symmetry forbids the line. Brackets give the direction of the field that is absorbed. Only the main shares of the kinetic energy are given.", "The values leave out spin–orbit coupling.", "The remaining notes are on the crystal's structure and ground state.", "The gap of a halide in r²SCAN is typically 25 to 35% too narrow, by our tests.", "With spin–orbit coupling a gap in r²SCAN is usually too narrow, so it needn't be nearer the real one than the gap without."], "caution": "Some of these results are doubtful; see the notes after them.", "structure": {"cell": {"a": 10.177, "b": 5.88, "c": 7.123}, "sites": [["Na", "4c", 0.0022, 0.25, 0.1802], ["Te", "4c", 0.2355, 0.25, 0.6502], ["F", "4c", 0.1928, 0.25, 0.39], ["F", "8d", 0.0991, 0.0167, 0.645], ["F", "8d", 0.1351, 0.5236, 0.0486]], "relaxed_in": "r²SCAN", "starting_structure": "a measured one from the Crystallography Open Database"}, "values": {"infrared_active_lines": 30, "strongest_line_cm-1": 470, "its_intensity_km_per_mol": 288, "total_intensity_km_per_mol": 1565, "highest_polar_longitudinal_frequency_cm-1": 627, "lines": [{"frequency_cm-1": 1, "symmetry": "B1g", "relative_intensity": null, "raman_active": true, "kinetic_energy": "F 51%, Te 45%", "motion": "shifts TeF₅ groups"}, {"frequency_cm-1": 12, "symmetry": "B2u (∥ b)", "relative_intensity": 0, "raman_active": false, "kinetic_energy": "F 100%", "motion": "turns TeF₅ groups"}, {"frequency_cm-1": 20, "symmetry": "Au", "relative_intensity": null, "raman_active": false, "kinetic_energy": "F 63%, Te 37%"}, {"frequency_cm-1": 41, "symmetry": "B3g", "relative_intensity": null, "raman_active": true, "kinetic_energy": "F 65%, Te 34%", "motion": "shifts TeF₅ groups"}, {"frequency_cm-1": 44, "symmetry": "B1g", "relative_intensity": null, "raman_active": true, "kinetic_energy": "F 86%", "motion": "turns TeF₅ groups"}, {"frequency_cm-1": 51, "symmetry": "Au", "relative_intensity": null, "raman_active": false, "kinetic_energy": "F 86%", "motion": "turns TeF₅ groups"}, {"frequency_cm-1": 59, "symmetry": "Ag", "relative_intensity": null, "raman_active": true, "kinetic_energy": "Te 58%, F 40%", "motion": "shifts TeF₅ groups"}, {"frequency_cm-1": 61, "symmetry": "B1u (∥ c)", "relative_intensity": 0, "raman_active": false, "kinetic_energy": "Te 58%, F 40%", "motion": "shifts TeF₅ groups"}, {"frequency_cm-1": 61, "symmetry": "B3g", "relative_intensity": null, "raman_active": true, "kinetic_energy": "F 78%, Te 22%", "motion": "turns TeF₅ groups"}, {"frequency_cm-1": 62, "symmetry": "Ag", "relative_intensity": null, "raman_active": true, "kinetic_energy": "Te 46%, F 44%", "motion": "shifts TeF₅ groups"}, {"frequency_cm-1": 65, "symmetry": "B3u (∥ a)", "relative_intensity": 0, "raman_active": false, "kinetic_energy": "F 78%", "motion": "turns TeF₅ groups"}, {"frequency_cm-1": 76, "symmetry": "B2g", "relative_intensity": null, "raman_active": true, "kinetic_energy": "Te 62%, F 31%", "motion": "shifts TeF₅ groups"}, {"frequency_cm-1": 79, "symmetry": "B2g", "relative_intensity": null, "raman_active": true, "kinetic_energy": "Te 53%, F 33%", "motion": "shifts TeF₅ groups"}, {"frequency_cm-1": 98, "symmetry": "B1g", "relative_intensity": null, "raman_active": true, "kinetic_energy": "F 93%", "motion": "turns TeF₅ groups"}, {"frequency_cm-1": 100, "symmetry": "B3u (∥ a)", "relative_intensity": 2, "raman_active": false, "kinetic_energy": "Te 59%, F 34%", "motion": "shifts TeF₅ groups"}, {"frequency_cm-1": 101, "symmetry": "Au", "relative_intensity": null, "raman_active": false, "kinetic_energy": "F 87%", "motion": "turns TeF₅ groups"}, {"frequency_cm-1": 104, "symmetry": "B2u (∥ b)", "relative_intensity": 0, "raman_active": false, "kinetic_energy": "F 90%", "motion": "turns TeF₅ groups"}, {"frequency_cm-1": 106, "symmetry": "B2g", "relative_intensity": null, "raman_active": true, "kinetic_energy": "F 79%"}, {"frequency_cm-1": 112, "symmetry": "B3g", "relative_intensity": null, "raman_active": true, "kinetic_energy": "F 99%", "motion": "turns TeF₅ groups"}, {"frequency_cm-1": 116, "symmetry": "Ag", "relative_intensity": null, "raman_active": true, "kinetic_energy": "F 72%, Te 25%", "motion": "turns TeF₅ groups"}, {"frequency_cm-1": 123, "symmetry": "B1u (∥ c)", "relative_intensity": 4, "raman_active": false, "kinetic_energy": "F 81%, Na 18%", "motion": "turns TeF₅ groups"}, {"frequency_cm-1": 124, "symmetry": "Ag", "relative_intensity": null, "raman_active": true, "kinetic_energy": "Na 94%"}, {"frequency_cm-1": 130, "symmetry": "Au", "relative_intensity": null, "raman_active": false, "kinetic_energy": "F 94%", "motion": "bends TeF₅ groups"}, {"frequency_cm-1": 130, "symmetry": "B3u (∥ a)", "relative_intensity": 14, "raman_active": false, "kinetic_energy": "Na 84%"}, {"frequency_cm-1": 144, "symmetry": "B1u (∥ c)", "relative_intensity": 17, "raman_active": false, "kinetic_energy": "Na 68%, F 29%"}, {"frequency_cm-1": 145, "symmetry": "B2u (∥ b)", "relative_intensity": 2, "raman_active": false, "kinetic_energy": "F 90%", "motion": "bends TeF₅ groups"}, {"frequency_cm-1": 147, "symmetry": "B2g", "relative_intensity": null, "raman_active": true, "kinetic_energy": "Na 67%, F 30%"}, {"frequency_cm-1": 152, "symmetry": "B1g", "relative_intensity": null, "raman_active": true, "kinetic_energy": "F 89%", "motion": "bends TeF₅ groups"}, {"frequency_cm-1": 162, "symmetry": "B3g", "relative_intensity": null, "raman_active": true, "kinetic_energy": "F 84%", "motion": "bends TeF₅ groups"}, {"frequency_cm-1": 163, "symmetry": "Ag", "relative_intensity": null, "raman_active": true, "kinetic_energy": "F 84%", "motion": "bends TeF₅ groups"}, {"frequency_cm-1": 171, "symmetry": "B3u (∥ a)", "relative_intensity": 13, "raman_active": false, "kinetic_energy": "F 80%, Na 16%", "motion": "bends TeF₅ groups"}, {"frequency_cm-1": 180, "symmetry": "B2g", "relative_intensity": null, "raman_active": true, "kinetic_energy": "F 88%", "motion": "bends TeF₅ groups"}, {"frequency_cm-1": 181, "symmetry": "B1u (∥ c)", "relative_intensity": 0, "raman_active": false, "kinetic_energy": "F 83%", "motion": "bends TeF₅ groups"}, {"frequency_cm-1": 181, "symmetry": "Au", "relative_intensity": null, "raman_active": false, "kinetic_energy": "Na 77%, F 23%"}, {"frequency_cm-1": 183, "symmetry": "B3g", "relative_intensity": null, "raman_active": true, "kinetic_energy": "F 50%, Na 48%"}, {"frequency_cm-1": 194, "symmetry": "B1u (∥ c)", "relative_intensity": 0, "raman_active": false, "kinetic_energy": "Na 59%, F 27%"}, {"frequency_cm-1": 201, "symmetry": "B2g", "relative_intensity": null, "raman_active": true, "kinetic_energy": "Na 85%"}, {"frequency_cm-1": 207, "symmetry": "B2u (∥ b)", "relative_intensity": 9, "raman_active": false, "kinetic_energy": "F 61%, Na 38%"}, {"frequency_cm-1": 209, "symmetry": "Ag", "relative_intensity": null, "raman_active": true, "kinetic_energy": "Na 69%, F 29%"}, {"frequency_cm-1": 212, "symmetry": "B3u (∥ a)", "relative_intensity": 17, "raman_active": false, "kinetic_energy": "Na 66%, F 32%"}, {"frequency_cm-1": 213, "symmetry": "B2u (∥ b)", "relative_intensity": 18, "raman_active": false, "kinetic_energy": "F 55%, Na 44%"}, {"frequency_cm-1": 214, "symmetry": "B1g", "relative_intensity": null, "raman_active": true, "kinetic_energy": "Na 80%, F 19%"}, {"frequency_cm-1": 236, "symmetry": "B3u (∥ a)", "relative_intensity": 1, "raman_active": false, "kinetic_energy": "F 98%", "motion": "bends TeF₅ groups"}, {"frequency_cm-1": 236, "symmetry": "B2g", "relative_intensity": null, "raman_active": true, "kinetic_energy": "F 97%", "motion": "bends TeF₅ groups"}, {"frequency_cm-1": 242, "symmetry": "B1g", "relative_intensity": null, "raman_active": true, "kinetic_energy": "F 100%", "motion": "bends TeF₅ groups"}, {"frequency_cm-1": 246, "symmetry": "Ag", "relative_intensity": null, "raman_active": true, "kinetic_energy": "F 97%", "motion": "bends TeF₅ groups"}, {"frequency_cm-1": 248, "symmetry": "B3g", "relative_intensity": null, "raman_active": true, "kinetic_energy": "F 52%, Na 48%"}, {"frequency_cm-1": 248, "symmetry": "B1u (∥ c)", "relative_intensity": 0, "raman_active": false, "kinetic_energy": "F 90%", "motion": "bends TeF₅ groups"}, {"frequency_cm-1": 257, "symmetry": "Au", "relative_intensity": null, "raman_active": false, "kinetic_energy": "F 80%, Na 20%", "motion": "bends TeF₅ groups"}, {"frequency_cm-1": 283, "symmetry": "Ag", "relative_intensity": null, "raman_active": true, "kinetic_energy": "F 72%, Te 27%", "motion": "bends TeF₅ groups"}, {"frequency_cm-1": 295, "symmetry": "B1u (∥ c)", "relative_intensity": 39, "raman_active": false, "kinetic_energy": "F 58%, Te 21%, Na 21%", "motion": "bends TeF₅ groups"}, {"frequency_cm-1": 316, "symmetry": "B3u (∥ a)", "relative_intensity": 10, "raman_active": false, "kinetic_energy": "F 81%, Te 19%", "motion": "bends TeF₅ groups"}, {"frequency_cm-1": 325, "symmetry": "B2g", "relative_intensity": null, "raman_active": true, "kinetic_energy": "F 75%, Te 16%", "motion": "bends TeF₅ groups"}, {"frequency_cm-1": 337, "symmetry": "Au", "relative_intensity": null, "raman_active": false, "kinetic_energy": "F 88%", "motion": "bends TeF₅ groups"}, {"frequency_cm-1": 342, "symmetry": "B2u (∥ b)", "relative_intensity": 26, "raman_active": false, "kinetic_energy": "F 84%", "motion": "bends TeF₅ groups"}, {"frequency_cm-1": 344, "symmetry": "B3g", "relative_intensity": null, "raman_active": true, "kinetic_energy": "F 90%", "motion": "bends TeF₅ groups"}, {"frequency_cm-1": 348, "symmetry": "B1g", "relative_intensity": null, "raman_active": true, "kinetic_energy": "F 84%", "motion": "bends TeF₅ groups"}, {"frequency_cm-1": 354, "symmetry": "B1u (∥ c)", "relative_intensity": 4, "raman_active": false, "kinetic_energy": "F 84%", "motion": "bends TeF₅ groups"}, {"frequency_cm-1": 356, "symmetry": "B3u (∥ a)", "relative_intensity": 5, "raman_active": false, "kinetic_energy": "F 84%", "motion": "bends TeF₅ groups"}, {"frequency_cm-1": 357, "symmetry": "B2g", "relative_intensity": null, "raman_active": true, "kinetic_energy": "F 92%", "motion": "bends TeF₅ groups"}, {"frequency_cm-1": 366, "symmetry": "Ag", "relative_intensity": null, "raman_active": true, "kinetic_energy": "F 87%", "motion": "bends TeF₅ groups"}, {"frequency_cm-1": 426, "symmetry": "B2u (∥ b)", "relative_intensity": 100, "raman_active": false, "kinetic_energy": "F 90%", "motion": "stretches Te–F antisymmetrically"}, {"frequency_cm-1": 435, "symmetry": "Au", "relative_intensity": null, "raman_active": false, "kinetic_energy": "F 88%", "motion": "stretches Te–F antisymmetrically"}, {"frequency_cm-1": 449, "symmetry": "B1u (∥ c)", "relative_intensity": 7, "raman_active": false, "kinetic_energy": "F 89%", "motion": "stretches Te–F antisymmetrically"}, {"frequency_cm-1": 449, "symmetry": "B3g", "relative_intensity": null, "raman_active": true, "kinetic_energy": "F 88%", "motion": "stretches Te–F antisymmetrically"}, {"frequency_cm-1": 465, "symmetry": "B1g", "relative_intensity": null, "raman_active": true, "kinetic_energy": "F 93%", "motion": "stretches Te–F antisymmetrically"}, {"frequency_cm-1": 470, "symmetry": "B3u (∥ a)", "relative_intensity": 100, "raman_active": false, "kinetic_energy": "F 85%, Te 15%", "motion": "stretches Te–F antisymmetrically"}, {"frequency_cm-1": 471, "symmetry": "Ag", "relative_intensity": null, "raman_active": true, "kinetic_energy": "F 87%", "motion": "stretches Te–F antisymmetrically"}, {"frequency_cm-1": 507, "symmetry": "Au", "relative_intensity": null, "raman_active": false, "kinetic_energy": "F 90%", "motion": "stretches Te–F antisymmetrically"}, {"frequency_cm-1": 507, "symmetry": "B2u (∥ b)", "relative_intensity": 69, "raman_active": false, "kinetic_energy": "F 92%", "motion": "stretches Te–F antisymmetrically"}, {"frequency_cm-1": 512, "symmetry": "B2g", "relative_intensity": null, "raman_active": true, "kinetic_energy": "F 99%", "motion": "stretches Te–F"}, {"frequency_cm-1": 518, "symmetry": "B3g", "relative_intensity": null, "raman_active": true, "kinetic_energy": "F 93%", "motion": "stretches Te–F antisymmetrically"}, {"frequency_cm-1": 524, "symmetry": "Ag", "relative_intensity": null, "raman_active": true, "kinetic_energy": "F 94%", "motion": "stretches Te–F antisymmetrically"}, {"frequency_cm-1": 525, "symmetry": "B1g", "relative_intensity": null, "raman_active": true, "kinetic_energy": "F 85%", "motion": "stretches Te–F antisymmetrically"}, {"frequency_cm-1": 528, "symmetry": "B3u (∥ a)", "relative_intensity": 31, "raman_active": false, "kinetic_energy": "F 95%", "motion": "stretches Te–F antisymmetrically"}, {"frequency_cm-1": 538, "symmetry": "B1u (∥ c)", "relative_intensity": 18, "raman_active": false, "kinetic_energy": "F 93%", "motion": "stretches Te–F antisymmetrically"}, {"frequency_cm-1": 568, "symmetry": "B2g", "relative_intensity": null, "raman_active": true, "kinetic_energy": "F 79%, Te 21%", "motion": "stretches Te–F antisymmetrically"}, {"frequency_cm-1": 604, "symmetry": "B1u (∥ c)", "relative_intensity": 31, "raman_active": false, "kinetic_energy": "F 89%", "motion": "stretches Te–F"}, {"frequency_cm-1": 605, "symmetry": "Ag", "relative_intensity": null, "raman_active": true, "kinetic_energy": "F 89%", "motion": "stretches Te–F"}, {"frequency_cm-1": 615, "symmetry": "B3u (∥ a)", "relative_intensity": 6, "raman_active": false, "kinetic_energy": "F 87%", "motion": "stretches Te–F"}, {"frequency_cm-1": 626, "symmetry": "B2g", "relative_intensity": null, "raman_active": true, "kinetic_energy": "F 85%", "motion": "stretches Te–F"}]}, "ground_state": {"method": "r²SCAN", "program": "dft", "energy_above_hull_meV_per_atom": 0, "magnetic_order": "none"}, "notes_on_the_results": {"notes": ["The second strongest line, at 426 cm⁻¹, is 100% as strong as the strongest, so a small error could make them change places.", "The Born charges, as means over directions and each element's atoms, are 1.19 for Na, 3.79 for Te and −1.00 for F. A line's dipole needn't follow from the mean Born charges, since their principal values run from 2.96 to 4.30 for Te and from −1.97 to −0.49 for F.", "The polar mode at 12 cm⁻¹ is so soft that a small error in the forces would move it far.", "The lowest vibration at Γ, at 1 cm⁻¹, is too near zero to tell whether the crystal would distort."]}, "run_times": {"this_property": ["r²SCAN DFPT Γ-point phonons, permittivity and Born charges with their ground state (28 atoms, 24 k-points, further k-points of its own for the field's response): 57 s on 16 vCPUs (Intel Xeon)."]}}